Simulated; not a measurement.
{"formula": "MgZnAl3", "space_group": "P2_1/m", "property": "optical response and colour of a metal", "method": {"name": "r²SCAN", "program": "dft", "known_error": "In our tests on 21 metals, its reflectance near 633 nm missed the measured one by 4 percentage points in the median, but by 19 to 28 in copper, TiN and AuAl₂, and in an earlier test by 38 in VN."}, "notes": ["The spectrum is that of independent particles, without local fields or spin–orbit coupling. The free electrons' damping isn't calculated, but taken as 0.1 eV. The transitions between bands are smeared by 0.1 eV, and their lifetimes, which would smooth peaks and dips, are left out.", "A reflectance is a flat surface's at normal incidence, and the colour is that of its mirror reflection in daylight. They and ε are means over polarisations. The film is free-standing and has that mean ε, and the sunlight is AM1.5G. The sphere is far smaller than the wavelength, and a value for a range is a mean over photon energy.", "The lowest plasmon is taken as the first energy at which ε₁ rises through zero with an ε₂ under 2, or under 5 if that zero is sharp. The strongest peak of energy loss can lie far higher. Over 8 eV ε₁ often grazes zero, so the plasmon can be many eV wide, and another zero could have counted. Its energy hasn't been tested against measurement."], "structure": {"cell": {"a": 5.035, "b": 5.386, "c": 6.91, "beta": 111.27}, "sites": [["Mg", "2e", 0.0704, 0.25, 0.3547], ["Zn", "2e", 0.6708, 0.25, 0.5423], ["Al", "2e", 0.0664, 0.25, 0.9024], ["Al", "4f", 0.4966, 0.5027, 0.1943]], "relaxed_in": "r²SCAN", "starting_structure": "a calculated one from the Alexandria database"}, "values": {"unscreened_plasma_energy_of_free_electrons_eV": 7.18, "least_unscreened_plasma_energy_over_polarisations_eV": 6.69, "polarisation_of_plasmon_and_onset": "in the direction in which the crystal conducts best", "lowest_plasmon_eV": 14.08, "interband_onset_eV": null, "reflectance_percent": {"450 nm": 85, "550 nm": 85, "633 nm": 85, "650 nm": 85}, "permittivity_at_633_nm": {"ε1": -41, "ε2": 26}, "interband_ε2": {"0.5 eV": 185, "0.75 eV": 137, "1 eV": 85, "1.25 eV": 66, "1.5 eV": 49, "2 eV": 24, "3 eV": 8.3, "5 eV": 1.7}, "plasmonic_quality_−ε1/ε2_at_633_nm": 1.6, "colour_CIELAB": {"L*": 94, "a*": 0, "b*": 0, "C*": 0}, "sunlight_absorbed_by_an_opaque_piece_percent": 15, "daylight_through_a_10_nm_film_percent": 11, "width_of_hyperbolic_range_eV": 0.0, "absorption_of_a_small_sphere_in_water_um2_per_um3": {"400 to 700 nm": 4.7, "700 to 1350 nm": 1.3}, "mean_interband_ε2_from_800_to_2500_nm": 98}, "ground_state": {"method": "r²SCAN", "program": "dft", "energy_above_hull_meV_per_atom": 106, "magnetic_order": "none"}, "notes_on_the_results": {"notes": ["The free electrons' plasma energy is 7.18 eV (7.8 along b, 7.0 nearly perpendicular to the ab plane and 6.7 at 6° from a). The plasmon is given for light polarised in the direction in which the crystal conducts best. With the transitions between bands, the lowest plasmon lies at 14.08 eV, where that polarisation's ε₁ rises through zero and ε₂, with the free electrons' part, is 0.18.", "For light polarised in the direction in which the crystal conducts best, the ε₂ of the transitions between bands is already over 1 at 0.3 eV, the lowest energy that is looked at, so no onset is given. A clear window, in which it stays under 1 just above the plasmon, is looked for only where the plasmon lies under 5 eV.", "At 633 nm, depending on the polarisation, the reflectance runs from 83 to 87%, a contrast of 4 points.", "The absorption of a small sphere of it in water has no strong, clear peak between 0.5 and 5 eV, but rises to 52 μm² per μm³ by 5 eV. The sphere's plasmon needs ε₁ near −3.5 and a small ε₂."]}, "run_times": {"this_property": ["r²SCAN single point with independent-particle optics (10 atoms, 350 k-points, 85 bands, k·p interpolation between the k-points): 56 s on 16 vCPUs (Intel Xeon)."]}}